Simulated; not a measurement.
{"material": "HfSSe (Se–Hf–S from the bottom) on HfSSe (S–Hf–Se from the bottom), parallel", "series": ["One layer on HfSSe (S–Hf–Se from the bottom), parallel, on a common lattice: the upper layer changes", "HfSSe (Se–Hf–S from the bottom) on one layer, parallel, on a common lattice: the lower layer changes", "Bilayers of one compound, octahedral (T), with a centre of inversion: the compound changes"], "method": "Plane-wave PAW DFT in VASP, with static nuclei and a dipole correction, for a free-standing stack. It's relaxed in r²SCAN+rVV10 at 380 eV and 12×12 k-points, and again in each of rev-vdW-DF2, optB86b-vdW and LDA, on that method's own lattice. The lattice is the lone layer's. HSE06-D3(BJ) gives single points on the r²SCAN+rVV10 structures, at 350 eV and 9×9 k-points. Levels are generalised Kohn–Sham ones, on the mesh and the lines of symmetry, or for HSE06 on its mesh and at the main method's edges and valleys. Spin–orbit coupling is left out unless it's named, and starts with spin were tried in r²SCAN+rVV10. Each layer's type of structure is assumed, and it may never have been made in that form. The whole upper layer is shifted along the cell's long diagonal, and at each shift only its mean place in the plane is held. Each stacking keeps its symmetry, which in the hollows is threefold. Barriers and stresses are read from a Fourier series through those energies and slopes. Real bilayers switch by moving their walls, so the barrier gives no coercive field. The FFT grids are set by hand, so that compared runs share them, and VASP warns wherever one is under its accurate size.", "definitions": "In the eclipsed stacking the facing anions lie over each other, and the hollow ones are a third and two thirds of the cell's long diagonal from it. A stacking's letters are its planes' sites from the bottom, with capitals for the anions and a space between layers. Two layers are parallel if the sites run the same way from the first plane of each to its second. The binding energy is against the layers alone on the same lattice, per area of one interface, and a spacing is between the facing planes of atoms.", "known_errors": ["Against measurements, r²SCAN+rVV10's mean absolute error, as a share of their mean, is 16% for the steps of BN's and four dichalcogenides' parallel stacks of 2 to 6 layers (chiefly Wang et al., arXiv:2108.07659, and Cao et al., arXiv:2407.20303; 14 values, mostly too low; 18% in changes between like cases, with 13 of 16 the right way; mark met); 2.8% for a BN bilayer's steps up to 1.7 GPa (arXiv:2609.30491; 5 values, mostly too high; 13% in changes between like cases, with 10 of 10 the right way; mark met); 6% for the splittings at K between the layers of WSe₂ (2 values; 36% in changes between like cases, with 1 of 1 the right way; mark met); 7% for bilayers' shear modes (10 values, mostly too low; 29% in changes between like cases, with 4 of 4 the right way; mark met); 6% for their breathing modes (7 values, mostly too low; 48% in changes between like cases, with 5 of 5 the right way; mark met); 51% for a shear wall's width in WS₂ (Weston et al., arXiv:1911.12664, who don't define it; 1 value, too high; mark missed); 0.3% for hexagonal layers' lattice constants, against their bulk crystals' (11 values, mostly too high; 2.2% in changes between like cases, with 53 of 53 the right way; mark met); 1.6% for the distances between layers' middles, against their bulk crystals' (13 values, mostly too high; 3.4% in changes between like cases, with 67 of 67 the right way; mark met). The marks are our own, and were set beforehand.", "Barriers and binding energies weren't checked against measurements. In an early sample of these bilayers, the bridge's energy differs from the RPA's by 6% (40 cases, and 30% at worst) in r²SCAN+rVV10, and by 77% (40 cases, mostly above, and 124% at worst) in HSE06-D3(BJ). Neither the RPA nor HSE06-D3(BJ) has its own spacings, on which that energy depends steeply.", "The LDA has no long-range dispersion. Its binding energies in an early sample of bilayers differ from r²SCAN+rVV10's by 34% (144 cases, mostly below, and 50% at worst).", "In an early sample, Quantum ESPRESSO differs from VASP by 7% (47 cases, mostly below, and at worst −9.9 against +1.9 mV) in the step, and 11% (56 cases, mostly below, and 18% at worst) in the bridge's energy. Each such percentage is the sum of the differences' sizes over the sum of the values'. A later case can differ by more than the sample's worst.", "A Janus layer's own step differs between the codes through Quantum ESPRESSO's potentials, which were made for PBE. In one MoSSe layer its step is 11% under VASP's with PseudoDojo's and 5% over with SG15's, while harder potentials move VASP's by under 2%.", "Band edges and gaps weren't checked against measurements. These methods' gaps, HSE06's included, are usually under a free layer's quasiparticle gap."], "layers_from_the_bottom": [{"layer": "HfSSe (S–Hf–Se from the bottom)", "structure": "octahedral (T)", "r²SCAN+rVV10": {"own_lattice_constant_A": 3.687, "strain_percent": 0.0, "size_of_its_own_step_V": 0.055}}, {"layer": "HfSSe (Se–Hf–S from the bottom)", "structure": "octahedral (T)", "r²SCAN+rVV10": {"own_lattice_constant_A": 3.687, "strain_percent": 0.0, "size_of_its_own_step_V": 0.055}}], "symmetry": "The pair has a centre of inversion at every shift, so no stacking has a dipole, and it isn't a sliding ferroelectric.", "lattice_constant_A": {"r²SCAN+rVV10": 3.687, "rev-vdW-DF2": 3.675, "optB86b-vdW": 3.669, "LDA": 3.618}, "binding_energy_in_the_lower_hollow_meV_per_A2": {"r²SCAN+rVV10": 17.62, "LDA": 14.05}, "stackings": {"first hollow": {"sites": "AbC AbC", "spacing_A": {"r²SCAN+rVV10": 3.13, "rev-vdW-DF2": 3.022, "optB86b-vdW": 3.029, "LDA": 2.854}, "upward_force_left_on_the_upper_layer_eV_per_A_per_cell": {"HSE06-D3(BJ)": -0.126}, "shear_mode_of_rigid_layers_per_cm": {"r²SCAN+rVV10": 15.5, "optB86b-vdW": 16.7, "LDA": 19.3}, "breathing_mode_of_rigid_layers_per_cm": {"r²SCAN+rVV10": 28.5, "rev-vdW-DF2": 30.0, "optB86b-vdW": 29.7, "LDA": 33.6}, "gap_eV": {"r²SCAN+rVV10": 1.085, "rev-vdW-DF2": 0.647, "rev-vdW-DF2 with spin–orbit coupling": 0.504, "optB86b-vdW": 0.64, "LDA": 0.424, "HSE06": 1.479}, "valence_and_conduction_edges_against_the_vacuum_above_eV": {"r²SCAN+rVV10": [-6.093, -5.008], "rev-vdW-DF2": [-5.883, -5.236], "rev-vdW-DF2 with spin–orbit coupling": [-5.745, -5.241], "optB86b-vdW": [-5.842, -5.202], "LDA": [-5.759, -5.335], "HSE06": [-6.314, -4.835]}, "their_places": {"r²SCAN+rVV10": ["Γ, with 50% and 50% on the layers from the bottom", "M, with 50% and 50% on the layers from the bottom"], "rev-vdW-DF2 with spin–orbit coupling": ["Γ, with 50% and 50% on the layers from the bottom", "M, with 50% and 50% on the layers from the bottom"], "HSE06": ["Γ, with 50% and 50% on the layers from the bottom", "M, with 50% and 50% on the layers from the bottom"]}}, "second hollow": {"sites": "AbC BcA", "energy_over_the_first_hollow_meV_per_cell": {"r²SCAN+rVV10": 20.93, "LDA": 42.55, "HSE06-D3(BJ)": 36.62}, "spacing_A": {"r²SCAN+rVV10": 3.277, "rev-vdW-DF2": 3.193, "optB86b-vdW": 3.203, "LDA": 3.081}, "upward_force_left_on_the_upper_layer_eV_per_A_per_cell": {"HSE06-D3(BJ)": -0.12}, "shear_mode_of_rigid_layers_per_cm": {"r²SCAN+rVV10": 10.1, "optB86b-vdW": 9.8, "LDA": 8.9}, "breathing_mode_of_rigid_layers_per_cm": {"r²SCAN+rVV10": 27.3, "rev-vdW-DF2": 28.4, "optB86b-vdW": 28.0, "LDA": 29.1}, "gap_eV": {"r²SCAN+rVV10": 1.043, "rev-vdW-DF2": 0.603, "rev-vdW-DF2 with spin–orbit coupling": 0.461, "optB86b-vdW": 0.599, "LDA": 0.371, "HSE06": 1.431}, "valence_and_conduction_edges_against_the_vacuum_above_eV": {"r²SCAN+rVV10": [-6.076, -5.032], "rev-vdW-DF2": [-5.861, -5.258], "rev-vdW-DF2 with spin–orbit coupling": [-5.724, -5.263], "optB86b-vdW": [-5.822, -5.223], "LDA": [-5.731, -5.36], "HSE06": [-6.299, -4.868]}, "their_places": {"r²SCAN+rVV10": ["Γ, with 50% and 50% on the layers from the bottom", "M, with 50% and 50% on the layers from the bottom"], "rev-vdW-DF2 with spin–orbit coupling": ["Γ, with 50% and 50% on the layers from the bottom", "M, with 50% and 50% on the layers from the bottom"], "HSE06": ["Γ, with 50% and 50% on the layers from the bottom", "M, with 50% and 50% on the layers from the bottom"]}}, "bridge": {"sites": "midway between the hollows", "energy_over_the_first_hollow_meV_per_cell": {"r²SCAN+rVV10": 24.38, "LDA": 38.15, "HSE06-D3(BJ)": 40.91}, "spacing_A": {"r²SCAN+rVV10": 3.297, "LDA": 3.069}, "upward_force_left_on_the_upper_layer_eV_per_A_per_cell": {"HSE06-D3(BJ)": -0.119}}, "eclipsed": {"sites": "AbC CaB", "energy_over_the_first_hollow_meV_per_cell": {"r²SCAN+rVV10": 78.93, "LDA": 87.63, "HSE06-D3(BJ)": 132.6}, "spacing_A": {"r²SCAN+rVV10": 3.752, "rev-vdW-DF2": 3.644, "optB86b-vdW": 3.646, "LDA": 3.537}, "upward_force_left_on_the_upper_layer_eV_per_A_per_cell": {"HSE06-D3(BJ)": -0.108}}}, "sliding_between_the_hollows": {"methods_agree_on_the_lower_hollow": "yes", "barrier_from_the_lower_hollow_meV_per_cell": {"r²SCAN+rVV10": 25.98, "LDA": 44.29}, "barrier_from_the_lower_hollow_meV_per_A2": {"r²SCAN+rVV10": 2.207, "LDA": 3.906}, "barrier_from_the_higher_hollow_meV_per_cell": {"r²SCAN+rVV10": 5.05, "LDA": 1.73}, "largest_shear_stress_out_of_the_lower_hollow_MPa": {"r²SCAN+rVV10": 440.0, "LDA": 711.0}}, "r²SCAN+rVV10_along_the_long_diagonal": {"shift_from_the_eclipsed_stacking_A": [0.0, 1.064, 2.129, 2.661, 3.193, 3.725, 4.257, 5.321], "energy_meV_per_cell": [78.93, 50.86, 0.0, 11.79, 24.38, 24.9, 20.93, 53.91], "spacing_A": [3.752, 3.491, 3.13, 3.202, 3.297, 3.303, 3.277, 3.517]}, "r²SCAN+rVV10_structure_in_the_first_hollow": {"cell_A": [[3.1928, -1.8434, 0.0], [3.1928, 1.8434, 0.0], [0.0, 0.0, 24.0]], "fractional_positions": {"S": "0.0000 0.0000 0.3100; 0.6667 0.6667 0.6900", "Hf": "0.3333 0.3333 0.3678; 0.3333 0.3333 0.6322", "Se": "0.6667 0.6667 0.4348; 0.0000 0.0000 0.5652"}}, "run_times": ["r²SCAN+rVV10 relaxation in VASP, 6 runs (3 to 6 atoms): 65 to 326 s each on 8 vCPUs (AMD EPYC, Intel Xeon).", "r²SCAN+rVV10 relaxation in VASP, 6 runs (6 atoms): 258 to 670 s each on 16 vCPUs (AMD EPYC).", "r²SCAN+rVV10 single point and bands in VASP, 2 runs (6 atoms): 136 to 144 s each on 16 vCPUs (AMD EPYC, Intel Xeon).", "r²SCAN+rVV10 single points in VASP, 2 runs (6 atoms): 585 to 669 s each on 8 vCPUs (AMD EPYC, Intel Xeon).", "rev-vdW-DF2 relaxation in VASP, 10 runs (3 to 6 atoms): 26 to 627 s each on 8 vCPUs (AMD EPYC).", "rev-vdW-DF2 single point and bands in VASP, 2 runs (6 atoms): 122 to 128 s each on 8 vCPUs (AMD EPYC).", "rev-vdW-DF2 single point and bands with spin–orbit coupling in VASP, 2 runs (6 atoms): 135 to 218 s each on 16 vCPUs (AMD EPYC).", "rev-vdW-DF2 single points in VASP, 2 runs (6 atoms): 240 to 282 s each on 8 vCPUs (AMD EPYC).", "optB86b-vdW relaxation in VASP, 10 runs (3 to 6 atoms): 49 to 490 s each on 8 vCPUs (AMD EPYC, Intel Xeon).", "optB86b-vdW single point and bands in VASP, 2 runs (6 atoms): 101 to 127 s each on 8 vCPUs (AMD EPYC).", "optB86b-vdW single points in VASP, 2 runs (6 atoms): 176 to 372 s each on 8 vCPUs (AMD EPYC).", "LDA relaxation in VASP, 10 runs (3 to 6 atoms): 19 to 550 s each on 8 vCPUs (AMD EPYC, Intel Xeon).", "LDA single point and bands in VASP, 2 runs (6 atoms): 105 to 107 s each on 8 vCPUs (AMD EPYC).", "LDA single points in VASP, 2 runs (6 atoms): 177 to 318 s each on 8 vCPUs (AMD EPYC).", "HSE06-D3(BJ) single point in VASP, 4 runs (6 atoms): 608 to 1,492 s each on 32 vCPUs (AMD EPYC, Intel Xeon).", "r²SCAN+rVV10 single points with spin in VASP, 2 runs (6 atoms): 344 to 428 s each on 8 vCPUs (AMD EPYC, Intel Xeon).", "r²SCAN+rVV10 single points of the layers, together and alone, in VASP, 2 runs (6 atoms): 349 to 532 s each on 8 vCPUs (AMD EPYC)."]}